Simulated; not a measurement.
{"what": "Decomposition of Al(C2H5)2(CH3) in the gas", "formula": "AlC5H13", "about": "The first step by which one uncharged molecule falls into two, in the gas, which competes with atomic layer deposition. Routes of several steps, chains of radicals, reactions between molecules and those on surfaces weren't searched, and any of them can be far faster. The molecule is a precursor, a co-reactant or a possible by-product of a cycle that deposits a conductor, and may never have been made. Formulas show which atoms are joined, and no multiple bonds.", "method": {"program": "Our DFT code, in Gaussian basis sets, with all electrons and scalar relativity (X2C), but for the values that are marked as in plane waves.", "search": "The learned potential OrbMol-v2 searched each species' shapes, conformers and spins. It also ranked the breaking of every bond outside a ring, and the usual eliminations, in which an atom or group moves through a ring of up to six to another that then leaves. It sought the saddles of up to six with low products. DFT followed the loss of each ligand from a metal, and what the potential found likeliest of the rest. Retro-ene steps, those that break two bonds of a ring, and most within one alkyl group weren't searched.", "structures": "The lowest few forms of each low spin, and the saddles, were relaxed in PBE0-D3(BJ), which also gave the harmonic vibrations. That used x2c-TZVPPall on C and H, and the energies' basis on other atoms.", "energies": "Single points on those structures, each with a search for lower electronic states, in x2c-TZVPPall (quadruple zeta from K on) with added diffuse functions, and with no counterpoise correction. Open shells are unrestricted, and so is a singlet where that lowers it. Each species has the spin that is lowest in ωB97M-V, which is the main method, and a saddle has the molecule's. ωB97M(2) is a double hybrid, which can fail badly for a partly filled d shell.", "CCSD(T)": "On restricted Hartree–Fock orbitals, in x2c-TZVPPall, plus MP2's change on going to x2c-QZVPPall with added diffuse functions. Hf to Hg instead have cc-pwCVTZ-PP and cc-pwCVQZ-PP, with core potentials. The valence is correlated, with any shells just under it. It isn't extrapolated to a complete basis.", "ωB97M-V in PySCF": "A repeat in a second code, PySCF, on the same structures, in def2-TZVPPD, which has core potentials beyond Kr and otherwise no relativity.", "plane_waves": "Four functionals that are used on metals' surfaces are shown for comparison, and enter no rate. They are PAW single points on the same structures and spins, with 10 Å or more between periodic images, and cutoffs centred on 510 or 570 eV. RPBE has no dispersion, and optB88-vdW is close kin to rev-vdW-DF2, so their agreement shows little.", "thermal_terms": "An ideal gas of rigid rotors with unscaled harmonic vibrations, in one conformer. The entropy of modes under about 100 cm⁻¹ is damped by Grimme's formula. All the methods share these terms, and the spin–orbit shift.", "charges_and_bond_orders": "Intrinsic charges come from our DFT code's own form of intrinsic atomic orbitals, and bond orders are Wiberg–Mayer indices in similar orbitals.", "rates": "A channel with a saddle has transition-state theory's rate, with no tunnelling. One without is a rough ceiling, as no path was calculated: the equilibrium constant, times the rate at which its products would rejoin at every collision of hard spheres 5 Å across. That ceiling and kT/h cap every channel. A barrier to rejoining, a change of spin or the need to line up can make the real rate lower by powers of ten. Each is then slowed to 100 Pa of N2 by Lindemann and Hinshelwood's formula, with strong collisions and harmonic states. They're forward rates alone, and an error of 10 kJ/mol changes one 8-fold at 300 °C. The shared entropies' error can be tenfold too, and isn't in the spread."}, "check_against_measurements": "A check on 9 measured activation energies (of β-hydride elimination from alkyls of B, Al and Ga, and of the decay of SiH4, Si2H6 and GeH4) missed its marks, as only 5 gave a saddle in PBE0. With ωB97M-V added for such saddles, 9 of the same cases give one, and ωB97M-V is off by a mean of 10 kJ/mol (6.3%), and most on Si2H6, whose saddle lies under its products. Its changes between like molecules are 83% off, and too few are clear for a verdict. On 36 measured main-group bond enthalpies (nearly all to H, halogens or alkyls, and none of them to Ga or In), ωB97M-V is off by a mean of 10 kJ/mol (3.1%), and passes the marks that were set beforehand. Against 5 measured rates of silanes' and aluminium alkyls' eliminations at high pressure, the rates were off by a mean factor of 18.1 in ωB97M-V, 19.8 in PBE0-D3(BJ) and 86.0 in r²SCAN-D4. As free-energy barriers, in ωB97M-V, 8 differences between them of over 0.2 eV (0.68 on average) were 29% off, and 100% had the right sign. So ωB97M-V missed our pass mark (tenfold, with differences under 50% off and 85% right in sign). No transition metal's rate was checked, nor the slowing at low pressure.", "searched": {"starts_of_the_molecule": 36, "channels_ranked_by_the_learned_potential": 14, "saddles_sought": 6, "saddles_that_it_found": 6}, "channels": [{"reaction": "Al(C2H5)2(CH3) → AlH(C2H5)(CH3) + C2H4", "how": "H moves from C to Al through a ring of 4 atoms, and the bond between that Al and C breaks", "products_less_the_molecule": {"enthalpy_at_298_K_kJ_per_mol": {"ωB97M-V": 120.5, "PBE0-D3(BJ)": 133.9, "r²SCAN-D4": 126.6, "ωB97M(2)": 119.9, "CCSD(T)": 115.0, "ωB97M-V in PySCF": 121.1}, "agreement": "They agree on its sign, and span 19 kJ/mol, or 16% of ωB97M-V's.", "the_same_in_plane_waves": {"rev-vdW-DF2": 112.7, "r²SCAN+rVV10": 128.2, "optB88-vdW": 110.4, "RPBE": 97.6}, "PBE0-D3(BJ)_entropy_at_298_K_and_1_bar_J_per_mol_K": 150}, "saddle": {"notes": "It's the lowest of 24 tries with the learned potential, refined in PBE0-D3(BJ). Only the potential's own saddle, which lies close by, was followed downhill to both sides.", "over_the_molecule": {"enthalpy_at_298_K_kJ_per_mol": {"ωB97M-V": 126.6, "PBE0-D3(BJ)": 120.2, "r²SCAN-D4": 108.4, "ωB97M(2)": 131.2, "CCSD(T)": 128.9, "ωB97M-V in PySCF": 126.7}, "agreement": "They agree on its sign, and span 23 kJ/mol, or 18% of ωB97M-V's.", "the_same_in_plane_waves": {"rev-vdW-DF2": 103.6, "r²SCAN+rVV10": 107.7, "optB88-vdW": 103.6, "RPBE": 113.5}, "PBE0-D3(BJ)_entropy_at_298_K_and_1_bar_J_per_mol_K": -22}, "in_PBE0-D3(BJ)": {"imaginary_wavenumber_cm⁻¹": 612, "breaking": [{"bond": "C–H", "length_Å": 1.759, "PBE0_order": 0.27}, {"bond": "Al–C", "length_Å": 2.158, "PBE0_order": 0.41}], "forming": [{"bond": "Al–H", "length_Å": 1.67, "PBE0_order": 0.55}], "atoms_Å": "Al 0.000 0.000 0.000; C -1.007 1.295 1.403; H -0.966 2.280 0.956; H -1.983 0.849 1.543; C 0.079 0.823 2.129; H 1.105 -0.280 1.221; H -0.043 0.030 2.855; H 0.957 1.440 2.271; C 0.832 1.171 -1.351; H 0.044 1.585 -1.990; H 1.439 0.542 -2.013; C 1.691 2.296 -0.781; H 2.138 2.918 -1.562; H 2.510 1.905 -0.172; H 1.110 2.967 -0.141; C -1.144 -1.570 -0.280; H -0.596 -2.385 -0.759; H -1.538 -1.953 0.665; H -1.998 -1.330 -0.920"}}, "forward_rate_at_300_°C": {"log10_per_s_in_100_Pa_of_N2": {"ωB97M-V": 0.6, "PBE0-D3(BJ)": 1.2, "r²SCAN-D4": 2.3, "ωB97M(2)": 0.2, "CCSD(T)": 0.4}, "in_ωB97M-V": {"at_high_pressure": {"log10_per_s": 0.6, "Arrhenius_energy_kJ_per_mol": 135, "log10_of_the_prefactor_per_s": 13.0}, "log10_of_the_share_of_10_Pa_of_this_reactant_that_this_step_alone_would_split_at_equilibrium": 0.0}}}, {"reaction": "Al(C2H5)2(CH3) → Al(C2H5)(CH3) + C2H5", "how": "a ligand leaves the metal", "products_less_the_molecule": {"enthalpy_at_298_K_kJ_per_mol": {"ωB97M-V": 329.7, "PBE0-D3(BJ)": 303.2, "r²SCAN-D4": 290.7, "ωB97M(2)": 326.5, "CCSD(T)": 321.0, "ωB97M-V in PySCF": 329.5}, "agreement": "They agree on its sign, and span 39 kJ/mol, or 12% of ωB97M-V's.", "the_same_in_plane_waves": {"rev-vdW-DF2": 298.9, "r²SCAN+rVV10": 291.5, "optB88-vdW": 298.6, "RPBE": 271.0}, "PBE0-D3(BJ)_entropy_at_298_K_and_1_bar_J_per_mol_K": 182}, "ceiling_on_the_forward_rate_at_300_°C": {"log10_per_s_in_100_Pa_of_N2": {"ωB97M-V": -10.4, "PBE0-D3(BJ)": -8.0, "r²SCAN-D4": -6.9, "ωB97M(2)": -10.1, "CCSD(T)": -9.6}, "in_ωB97M-V": {"at_high_pressure": {"log10_per_s": -10.4, "Arrhenius_energy_kJ_per_mol": 330, "log10_of_the_prefactor_per_s": 19.6}, "log10_of_the_share_of_10_Pa_of_this_reactant_that_this_step_alone_would_split_at_equilibrium": -8.2}}}, {"reaction": "Al(C2H5)2(CH3) → Al(C2H5)(CH2)(CH3) + CH3", "how": "a covalent bond breaks", "products_less_the_molecule": {"enthalpy_at_298_K_kJ_per_mol": {"ωB97M-V": 343.3, "PBE0-D3(BJ)": 336.5, "r²SCAN-D4": 309.0, "ωB97M(2)": 346.5, "CCSD(T)": 336.0, "ωB97M-V in PySCF": 343.7}, "agreement": "They agree on its sign, and span 38 kJ/mol, or 11% of ωB97M-V's.", "the_same_in_plane_waves": {"rev-vdW-DF2": 339.3, "r²SCAN+rVV10": 310.5, "optB88-vdW": 330.2, "RPBE": 307.4}, "PBE0-D3(BJ)_entropy_at_298_K_and_1_bar_J_per_mol_K": 167}, "ceiling_on_the_forward_rate_at_300_°C": {"log10_per_s_in_100_Pa_of_N2": {"ωB97M-V": -12.3, "PBE0-D3(BJ)": -11.6, "r²SCAN-D4": -9.1, "ωB97M(2)": -12.6, "CCSD(T)": -11.6}, "in_ωB97M-V": {"at_high_pressure": {"log10_per_s": -12.3, "Arrhenius_energy_kJ_per_mol": 348, "log10_of_the_prefactor_per_s": 19.4}, "log10_of_the_share_of_10_Pa_of_this_reactant_that_this_step_alone_would_split_at_equilibrium": -9.1}}}, {"reaction": "Al(C2H5)2(CH3) → Al(C2H5)2 + CH3", "how": "a ligand leaves the metal", "products_less_the_molecule": {"enthalpy_at_298_K_kJ_per_mol": {"ωB97M-V": 355.5, "PBE0-D3(BJ)": 330.4, "r²SCAN-D4": 318.9, "ωB97M(2)": 350.4, "CCSD(T)": 343.1, "ωB97M-V in PySCF": 355.3}, "agreement": "They agree on its sign, and span 37 kJ/mol, or 10% of ωB97M-V's.", "the_same_in_plane_waves": {"rev-vdW-DF2": 326.5, "r²SCAN+rVV10": 319.6, "optB88-vdW": 324.9, "RPBE": 301.6}, "PBE0-D3(BJ)_entropy_at_298_K_and_1_bar_J_per_mol_K": 143}, "ceiling_on_the_forward_rate_at_300_°C": {"log10_per_s_in_100_Pa_of_N2": {"ωB97M-V": -14.7, "PBE0-D3(BJ)": -12.4, "r²SCAN-D4": -11.4, "ωB97M(2)": -14.3, "CCSD(T)": -13.6}, "in_ωB97M-V": {"at_high_pressure": {"log10_per_s": -14.7, "Arrhenius_energy_kJ_per_mol": 356, "log10_of_the_prefactor_per_s": 17.7}, "log10_of_the_share_of_10_Pa_of_this_reactant_that_this_step_alone_would_split_at_equilibrium": -10.4}}}], "these_channels_together": {"conditions": "10 Pa of the vapour in 100 Pa of N2. In ωB97M-V at 300 °C the fastest is Al(C2H5)2(CH3) → AlH(C2H5)(CH3) + C2H4, which has the rate of its saddle. It's for single molecules, with no oligomer counted.", "fastest_of_them_at_300_°C": "the same in every method", "log10_of_the_forward_rate_per_s": {"100 °C": {"ωB97M-V": -5.9, "PBE0-D3(BJ)": -5.0, "r²SCAN-D4": -3.3, "ωB97M(2)": -6.5, "CCSD(T)": -6.2}, "200 °C": {"ωB97M-V": -1.9, "PBE0-D3(BJ)": -1.2, "r²SCAN-D4": 0.1, "ωB97M(2)": -2.5, "CCSD(T)": -2.2}, "300 °C": {"ωB97M-V": 0.6, "PBE0-D3(BJ)": 1.2, "r²SCAN-D4": 2.3, "ωB97M(2)": 0.2, "CCSD(T)": 0.4}, "400 °C": {"ωB97M-V": 2.5, "PBE0-D3(BJ)": 3.0, "r²SCAN-D4": 3.9, "ωB97M(2)": 2.1, "CCSD(T)": 2.3}}, "spread_across_methods_in_powers_of_ten": {"100 °C": 3.2, "200 °C": 2.5, "300 °C": 2.1, "400 °C": 1.8}, "°C_at_which_the_forward_rate_reaches_0.01_per_s": {"ωB97M-V": 200, "PBE0-D3(BJ)": 175, "r²SCAN-D4": 135, "ωB97M(2)": 215, "CCSD(T)": 205}, "°C_at_which_Al(C2H5)2(CH3) → AlH(C2H5)(CH3) + C2H4_alone_would_split_1%_of_10_Pa_of_its_reactant_at_equilibrium": {"ωB97M-V": 120, "PBE0-D3(BJ)": 165, "r²SCAN-D4": 140, "ωB97M(2)": 120, "CCSD(T)": 105}}, "species": [{"species": "Al(C2H5)2(CH3)", "spin_in_ωB97M-V": "singlet", "in_PBE0-D3(BJ)": {"ligands": [{"ligand": "C2H5", "count": 2, "distances_Å": {"Al–C": [1.965]}, "summed_bond_order": 0.81, "intrinsic_charge_e": -0.38}, {"ligand": "CH3", "count": 1, "distances_Å": {"Al–C": [1.959]}, "summed_bond_order": 0.83, "intrinsic_charge_e": -0.39}], "centre's_charge_e": {"intrinsic": 1.15, "Bader": 2.28}, "dipole_moment_D": 0.1, "highest_filled_level_eV": -6.91, "orbital_gap_eV": 6.47, "zero_point_energy_kJ_per_mol": 430.2, "entropy_at_298_K_J_per_mol_K": 420, "atoms_Å": "Al 0.000 0.000 0.000; C -0.204 0.561 1.873; H -1.264 0.796 2.039; H -0.025 -0.317 2.508; C 0.671 1.728 2.326; H 1.735 1.503 2.208; H 0.513 1.988 3.377; H 0.477 2.629 1.740; C 1.278 0.940 -1.163; H 2.272 0.861 -0.702; H 1.052 2.013 -1.116; C 1.334 0.474 -2.617; H 2.062 1.035 -3.210; H 0.366 0.583 -3.112; H 1.604 -0.582 -2.691; C -1.059 -1.478 -0.728; H -0.419 -2.215 -1.224; H -1.653 -2.003 0.023; H -1.749 -1.114 -1.496"}}, {"species": "Al(C2H5)(CH3)", "spin_in_ωB97M-V": "doublet", "in_PBE0-D3(BJ)": {"ligands": [{"ligand": "C2H5", "count": 1, "distances_Å": {"Al–C": [1.98]}, "summed_bond_order": 0.85, "intrinsic_charge_e": -0.36}, {"ligand": "CH3", "count": 1, "distances_Å": {"Al–C": [1.97]}, "summed_bond_order": 0.87, "intrinsic_charge_e": -0.37}], "centre's_charge_e": {"intrinsic": 0.73, "Bader": 1.48}, "atoms_Å": "Al 0.000 0.000 0.000; C 0.861 1.539 -0.900; H 0.902 2.334 -0.142; H 1.907 1.240 -1.051; C 0.257 2.063 -2.197; H 0.817 2.912 -2.601; H -0.774 2.394 -2.055; H 0.236 1.292 -2.970; C 0.814 -0.618 1.685; H 1.867 -0.873 1.517; H 0.322 -1.484 2.130; H 0.794 0.196 2.417"}}, {"species": "C2H5", "spin_in_ωB97M-V": "doublet", "in_PBE0-D3(BJ)": {"bond_lengths_Å": {"C–H": [1.08, 1.09, 1.1], "C–C": [1.48]}, "atoms_Å": "C 0.000 0.000 0.000; H -0.534 0.409 0.847; H -0.582 -0.301 -0.861; C 1.445 -0.302 0.085; H 1.968 0.394 0.744; H 1.925 -0.270 -0.895; H 1.629 -1.309 0.488"}}, {"species": "Al(C2H5)2", "spin_in_ωB97M-V": "doublet", "in_PBE0-D3(BJ)": {"ligands": [{"ligand": "C2H5", "count": 2, "distances_Å": {"Al–C": [1.981]}, "summed_bond_order": 0.86, "intrinsic_charge_e": -0.36}], "centre's_charge_e": {"intrinsic": 0.71, "Bader": 1.47}, "atoms_Å": "Al 0.000 0.000 0.000; C -1.303 0.520 1.398; H -1.094 1.579 1.611; H -2.287 0.520 0.910; C -1.343 -0.286 2.691; H -1.584 -1.335 2.502; H -2.089 0.096 3.394; H -0.378 -0.272 3.203; C -0.067 1.027 -1.691; H 0.005 2.084 -1.397; H -1.094 0.910 -2.066; C 0.943 0.705 -2.786; H 0.808 1.331 -3.672; H 0.865 -0.336 -3.109; H 1.969 0.850 -2.440"}}, {"species": "CH3", "spin_in_ωB97M-V": "doublet", "in_PBE0-D3(BJ)": {"bond_lengths_Å": {"C–H": [1.08]}, "atoms_Å": "C 0.000 0.000 0.000; H 0.208 0.568 0.894; H -0.318 -1.029 0.076; H 0.110 0.460 -0.970"}}, {"species": "Al(C2H5)(CH2)(CH3)", "spin_in_ωB97M-V": "doublet", "in_PBE0-D3(BJ)": {"ligands": [{"ligand": "CH2", "count": 1, "distances_Å": {"Al–C": [1.933]}, "summed_bond_order": 0.95, "intrinsic_charge_e": -0.35}, {"ligand": "C2H5", "count": 1, "distances_Å": {"Al–C": [1.963]}, "summed_bond_order": 0.81, "intrinsic_charge_e": -0.38}, {"ligand": "CH3", "count": 1, "distances_Å": {"Al–C": [1.956]}, "summed_bond_order": 0.83, "intrinsic_charge_e": -0.39}], "centre's_charge_e": {"intrinsic": 1.11, "Bader": 2.29}, "atoms_Å": "Al 0.000 0.000 0.000; C -1.857 0.195 -0.500; H -2.236 0.947 -1.189; H -2.660 -0.439 -0.124; C 0.501 -1.422 1.258; H 1.260 -2.048 0.772; H 1.036 -0.954 2.095; C -0.640 -2.292 1.784; H -1.162 -2.804 0.973; H -0.293 -3.061 2.480; H -1.390 -1.696 2.311; C 1.355 1.205 -0.733; H 1.797 1.817 0.061; H 2.181 0.647 -1.182; H 0.961 1.886 -1.490"}}, {"species": "AlH(C2H5)(CH3)", "spin_in_ωB97M-V": "singlet", "in_PBE0-D3(BJ)": {"ligands": [{"ligand": "C2H5", "count": 1, "distances_Å": {"Al–C": [1.962]}, "summed_bond_order": 0.83, "intrinsic_charge_e": -0.37}, {"ligand": "CH3", "count": 1, "distances_Å": {"Al–C": [1.955]}, "summed_bond_order": 0.84, "intrinsic_charge_e": -0.39}, {"ligand": "H", "count": 1, "distances_Å": {"Al–H": [1.595]}, "summed_bond_order": 0.9, "intrinsic_charge_e": -0.24}], "centre's_charge_e": {"intrinsic": 1.0, "Bader": 2.26}, "atoms_Å": "Al 0.000 0.000 0.000; C 1.132 1.320 -0.908; H 0.773 2.314 -0.605; H 0.912 1.277 -1.982; C 2.636 1.207 -0.667; H 3.201 1.988 -1.184; H 2.882 1.281 0.395; H 3.028 0.247 -1.012; C 0.767 -1.305 1.237; H 0.946 -0.832 2.210; H 0.114 -2.162 1.415; H 1.737 -1.676 0.895; H -1.573 0.033 -0.257"}}, {"species": "C2H4", "spin_in_ωB97M-V": "singlet", "in_PBE0-D3(BJ)": {"bond_lengths_Å": {"C–H": [1.08], "C–C": [1.32]}, "atoms_Å": "C 0.000 0.000 0.000; H 0.339 -0.491 0.905; H 0.673 0.726 -0.442; C -1.177 -0.274 -0.539; H -1.516 0.216 -1.444; H -1.849 -1.000 -0.097"}}], "relaxed_again_in_plane_waves": {"method": "From the same search, relaxed in rev-vdW-DF2 with the spin held, and with vibrations by finite differences. Its entropy is harmonic, at 1 bar, with softer modes raised to 50 cm⁻¹.", "species": [{"species": "Al(C2H5)2(CH3)", "in_rev-vdW-DF2": {"spin": "singlet", "entropy_at_298_K_J_per_mol_K": 438, "wavenumbers_cm⁻¹_(imaginary_as_negative)": "22 32 42 83 120 123 186 229 231 310 475 496 517 595 645 657 691 882 905 930 936 990 998 1179 1184 1185 1211 1215 1368 1369 1390 1393 1402 1403 1448 1448 1459 1460 2895 2896 2921 2922 2924 2925 2926 2977 2977 2983 2990 2990 3012"}}]}, "run_times": ["search over shapes, conformers and spins, with the learned potential OrbMol-v2, 8 runs (4 to 19 atoms): 13 to 126 s each on 4 vCPUs (AMD EPYC, Intel Xeon).", "rev-vdW-DF2 relaxations and vibrations in plane waves, in our DFT code (19 atoms): 1,777 s on 8 vCPUs (AMD EPYC).", "single points in four functionals in plane waves, in our DFT code, 10 runs (4 to 19 atoms): 59 to 269 s each on 8 vCPUs (AMD EPYC).", "PBE0-D3(BJ) relaxations and vibrations, in our DFT code (19 atoms): 81 s on 8 vCPUs (AMD EPYC).", "single points in four functionals, with PBE0's charges and bond orders, in our DFT code, 2 runs (19 atoms): 60 to 84 s each on 8 vCPUs (AMD EPYC).", "survey of the ways to fall apart, with the learned potential OrbMol-v2 (19 atoms): 92 s on 4 vCPUs (AMD EPYC).", "CCSD(T) in a triple-zeta basis, and MP2 in a quadruple-zeta one, in our DFT code, 5 runs (13 to 19 atoms): 24 to 217 s each on 16 vCPUs (AMD EPYC).", "PBE0-D3(BJ) relaxations and vibrations, in our DFT code, 7 runs (4 to 15 atoms): 8 to 219 s each on 4 vCPUs (AMD EPYC).", "single points in four functionals, with PBE0's charges and bond orders, in our DFT code, 7 runs (4 to 15 atoms): 8 to 127 s each on 4 vCPUs (AMD EPYC).", "CCSD(T) in a triple-zeta basis, and MP2 in a quadruple-zeta one, in our DFT code (12 atoms): 111 s on 8 vCPUs (AMD EPYC).", "CCSD(T) in a triple-zeta basis, and MP2 in a quadruple-zeta one, in our DFT code, 3 runs (4 to 7 atoms): 4 to 9 s each on 4 vCPUs (AMD EPYC).", "search for a saddle point, with the learned potential OrbMol-v2, 6 runs (19 atoms): 357 to 487 s each on 4 vCPUs (AMD EPYC).", "PBE0-D3(BJ) saddle search and vibrations, in our DFT code (19 atoms): 74 s on 8 vCPUs (AMD EPYC)."]}